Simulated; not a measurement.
{"formula": "Yb2CuOsO6", "space_group": "C2/m", "property": "band gap", "method": {"name": "HSE06, without phonons or spin–orbit coupling", "program": "dft", "known_error": "In our tests on 44 magnetic insulators of 3d metals, HSE06 missed the measured gap, mostly an edge of absorption, by 0.7 eV on average, and was usually too wide."}, "notes": ["Whether the gap is direct is judged in the zone of the magnetic cell, which is twice as large as the crystal's primitive cell and folds its bands.", "HSE06 with spin–orbit coupling isn't set up here for magnets.", "Spin–orbit coupling, which is left out, splits a partly filled f shell, and may change this gap markedly.", "The remaining notes are on the crystal's structure and ground state.", "r²SCAN binds trivalent Yb too weakly, by about 0.6 eV for each Yb atom beyond its usual error, and divalent YbCl₂ by 0.4, in our tests against measurement. It also puts Yb's filled 4f levels too high, which narrows the gap of a compound of divalent Yb or closes it. r²SCAN binds monovalent Cu in oxides too weakly against divalent Cu and the metal, by about 0.1 eV for each Cu atom in our test against measurement. So it makes Cu₂O unstable against CuO and Cu, though the real one is stable.", "The magnetic orders were compared without spin–orbit coupling, which is strong on Os, and can change which is lowest.", "r²SCAN can give a metal moments that are too large, or that the real one lacks, and can choose the wrong order."], "caution": "Some of these results are doubtful; see the notes after them.", "structure": {"cell": {"a": 9.892, "b": 5.289, "c": 5.239, "beta": 119.39}, "sites": [["Yb", "4i", 0.245, 0, 0.7135], ["Cu", "2a", 0, 0, 0], ["Os", "2d", 0, 0.5, 0.5], ["O", "4i", 0.2909, 0, 0.1659], ["O", "8j", 0.0765, 0.2481, 0.3239]], "relaxed_in": "r²SCAN", "starting_structure": "a calculated one from the Alexandria database"}, "values": {"band_gap_eV": 0.69, "gap_type": "direct", "least_direct_gap_eV": 0.69, "band_gap_with_spin_orbit_eV": null}, "ground_state": {"method": "r²SCAN", "program": "dft", "energy_above_hull_meV_per_atom": 81, "band_gap_eV": 0.0, "band_gap_with_spin_orbit_eV": 0.0, "magnetic_order": "antiferromagnetic", "kind_of_order_is_decided_in_this_method": false}, "notes_on_the_results": {"notes": ["HSE06 can hold up moments and open a false gap in a compound of a 4d or 5d metal that is really a metal, as many ruthenates and molybdates are.", "The structure was relaxed as a metal's, since r²SCAN leaves it no gap.", "The remaining notes are on the crystal's structure and ground state.", "The magnetic order is undecided, since the lowest states are too close to rank with confidence.", "With an open 4f shell on Yb, the crystal may really have a gap: in our tests r²SCAN left none in NaYbS₂, to which HSE06 gave 2.2 eV."]}, "run_times": {"this_property": ["HSE06 single point with band energies, 3 runs (20 atoms, 75 k-points, spin-polarised): from 27 min (bands at 7 k-points) to 64 min (bands at 16 k-points) on 16 vCPUs, summing to 2.6 h.", "PBEsol+U single point, 6 runs (20 atoms, 12 k-points, spin-polarised): 17 to 69 s each on 4 vCPUs (Intel Xeon), summing to 4.8 min.", "PBEsol+U search for the lowest filling of the orbitals (20 atoms, 12 k-points, spin-polarised, light settings): 70 s on 4 vCPUs (Intel Xeon).", "Together these used 42 vCPU-hours."]}}